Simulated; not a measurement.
{"formula": "Y6PTe3Se2", "space_group": "C2/m", "property": "orbital make-up of the electronic states", "method": {"name": "r²SCAN+rVV10, with Löwdin's projections of the states", "program": "our DFT code", "known_error": "In our tests on 61 crystals, our DFT code and VASP agreed within 0.05 eV on a centre and 1 point on a share nine times in ten, but another choice of orbitals often changes a share by 10 to 60% of itself, and typically moves a centre by 0.1 eV, or by 0.3 for an early metal's d and 0.7 for a metal's p."}, "notes": ["Our DFT code projects the states on free atoms' orbitals, made orthogonal by Löwdin's method, and our own script averages over energy, so counts and shares are approximate.", "A shell's centre is the mean energy of the middle 80% of its filled states, over all its element's atoms, and its marks are the means around their 10% and 90% points. Its count includes its share of the bonds, so a formally empty shell has one too.", "Energies are from the Fermi level, and states are counted down to −17 eV. A shell may have gaps between its marks, so its centre is a mean and needn't be a level. Weight in a distant band can pull a mark far out, and the centre too.", "Densities of states are of both spins, and are converged to about 5%, except beside narrow peaks and in dips. Those at the Fermi level are averaged over about 0.1 eV, so beside a steep edge they take in its tail.", "The rest of the states lies in shells that aren't named, such as most elements' outer s, or in no orbital, as between the atoms. Most metals' empty p shells aren't projected on, so their neighbours' counts and shares take in part of that weight.", "The d shell of Y is wide enough to take in part of the neighbours' states, so its weight in the filled states and at the Fermi level can be too high.", "These states are calculated without spin–orbit coupling, which would split Se 4p and Te 5p."], "values": {"filled_shells": {"Y 4d": {"electrons_per_atom": 2.2, "centre_eV": null, "lower_mark_eV": null, "upper_mark_eV": -0.3}, "P 3p": {"electrons_per_atom": 3.8, "centre_eV": -3.71, "lower_mark_eV": -4.8, "upper_mark_eV": -3.1}, "Te 5s": {"electrons_per_atom": 1.6, "centre_eV": -12.56, "lower_mark_eV": -12.9, "upper_mark_eV": -12.1}, "Te 5p": {"electrons_per_atom": 4.6, "centre_eV": -4.15, "lower_mark_eV": -5.6, "upper_mark_eV": -3.0}, "Se 4p": {"electrons_per_atom": 4.6, "centre_eV": -5.16, "lower_mark_eV": -6.0, "upper_mark_eV": -4.0}}, "states_at_the_fermi_level_per_eV_per_atom": 0.38, "mean_states_per_eV_per_atom_in_ranges_from_the_fermi_level": {"−1.5 to 0 eV": 0.27, "−0.3 to 0 eV": 0.39, "0 to 0.3 eV": 0.34, "0 to 1.5 eV": 0.56}, "shares_at_the_fermi_level_percent": {"Y 4d": 86, "Te 5p": 4, "Se 4p": 2, "P 3p": 1, "the rest": 7}, "states_at_the_fermi_level_per_eV_per_atom_of_its_element": {"Y 4d": 0.66, "P 3p": 0.033, "Te 5s": 0.004, "Te 5p": 0.068, "Se 4p": 0.044}}, "structure": {"cell": {"a": 7.204, "b": 12.487, "c": 7.372, "beta": 108.99}, "sites": [["Y", "4i", 0.2433, 0, 0.7841], ["Y", "8j", 0.2289, 0.1581, 0.2128], ["P", "2a", 0, 0, 0], ["Te", "2d", 0, 0.5, 0.5], ["Te", "4h", 0, 0.1714, 0.5], ["Se", "4g", 0, 0.3342, 0]], "relaxed_in": "r²SCAN+rVV10", "starting_structure": "a calculated one from the Alexandria database"}, "ground_state": {"method": "r²SCAN+rVV10", "program": "our DFT code", "energy_above_hull_meV_per_atom": 9, "magnetic_order": "none"}, "notes_on_the_results": {"notes": ["Part of Y 4d lies far down, among the s bands, which pull its lower mark down to −9.4 eV, and can pull its centre too, which comes out at −3.41 eV, so neither is given as a value.", "Within 1.5 eV of the Fermi level the density of states, per eV and atom and averaged over about 0.1 eV, is highest (0.96) at the upper end of that range. Within 1.5 eV of the Fermi level it is lowest (0.060) at the lower end of that range."]}, "run_times": {"this_property": ["Our DFT code, r²SCAN+rVV10 single point with density of states (12 atoms, 180 k-points, 1,210-point k-mesh for the density of states): 52 s on 16 vCPUs (AMD EPYC)."]}}